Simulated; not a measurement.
{"case": "Na as an interstitial at the interface of Si₀.₅Ge₀.₅ on Ge(001)", "method": "The results below are calculated by density functional theory, and not measured. Each follows the name of its functional. The learned potential PET-MAD relaxed 157 starting structures. From its lowest, the roomiest holes and displacements of the best, r²SCAN in our DFT code (PAW, 500 eV, Gaussian smearing of 0.1 eV) relaxed 34 to 0.02 eV/Å on a shifted 3×3 k-mesh, and gave the listed sites' values on 7×7. The cell keeps the clean superlattice's size. HSE06, also in our DFT code, ran on the whole cell at r²SCAN's structures. Its value is its difference from r²SCAN on 3×3, added to r²SCAN's. Taking that on 2×2 instead moves the energies and shifts that are given by up to 0.01 eV. Band edges are the bulk crystal's in the same functional, placed in the cell by the potential at its atoms. For the lower density, only each region's lowest site, and any undistorted rival of a distorted one, were relaxed again by r²SCAN in a wider cell, with spin where they had it and values on 4×4. The meshes leave a change of under about 0.03 eV between the densities unresolved. A site has spin only where a moment is given. Nothing has spin–orbit coupling.", "check_against_measurements": "Eight partition energies, of B, P and As between Si or Ge and SiGe and of Be and Zn at junctions on GaAs and InP, were compared with values worked out from measured concentrations, after scaling to the measured alloy where that differed. r²SCAN had the preferred side right in all eight and missed them by 0.05 eV (root mean square), and HSE06 by 0.07 eV, against 0.12 eV for guessing no preference. Arsenic was tested only against Ge, and the values on Si are means over two ordered alloys, of which that with 25% Ge gave P no preference. No measurement tested the segregation energies to the interface itself, the shifts, the offsets, any interstitial, any other dopant or host, or any other sort of junction.", "numerical_checks": "In 13 cases at such junctions, r²SCAN single points in VASP came within 0.02 eV of our DFT code's for one segregation energy each and any shift, and a finer k-mesh moved those by up to 0.02 eV. A longer search found no lower site for that energy. In eight more, with Li, Na, Cu, Br, Tl, Pb, Sc and Cd, r²SCAN in VASP came within 0.03 eV.", "limits": "This is one ordered interface at 0 K, with one dopant atom in each cell. It has no steps, dislocations, vacancies, clusters or second phases, which can dominate a real sample, and nothing tests whether so much of the dopant would dissolve.", "interface": "Calculated figures here are r²SCAN's, unless another method is named. The cell is a coherent (001) superlattice of 28 Å of Ge and 27 Å of Si₀.₅Ge₀.₅, in the diamond structure, at r²SCAN's lattice constant of Ge (a = 5.676 Å). The Si₀.₅Ge₀.₅ is stretched by 2.3% in the plane. The Si₀.₅Ge₀.₅ is an ordered stand-in for the random alloy, in which every atom has two Ge and two Si neighbours. In r²SCAN the clean cell has a gap of only 0.28 eV on a k-mesh through Γ, so a small shift of the bands can move charge between the layers. The atoms and the period were relaxed in r²SCAN from the ideal lattice's sites. No intermixed or stepped interface was tried, and there are no dislocations.", "definitions": "The segregation energy is that of the cell with Na on the lowest site found at the interface, less that with it on the lowest found in one side's interior, both as an interstitial. It is negative where the dopant prefers the interface, which reaches from about 2.8 Å under the boundary to 2.7 Å over it. The boundary is the height at which Ge, below, meets Si₀.₅Ge₀.₅. The energies in sites count from that lowest site at the interface. Every cell is neutral and has one dopant, so in an interior too the dopants form a sheet. Its carriers can pass to the other side, 1 to 2 nm away, so that reference isn't a bulk crystal's at a set Fermi level. The shift is the rise that the dopant gives to the bands of Si₀.₅Ge₀.₅ against those of Ge, from the electrostatic potential at each side's deep atoms, followed along its slope to the boundary. Only one of the cell's two interfaces is doped. An offset is the edge of Si₀.₅Ge₀.₅ less that of Ge. Na was also tried in place of Ge or Si, with DFT only where the potential put that near the lowest. Sites that replace different atoms are compared at the chemical potentials that the crystals Ge and SiGe set.", "warnings": ["The alloy is one ordered arrangement. In r²SCAN two such alloys on Si departed from a steady trend with Ge by about 0.1 eV in the conduction offset and 0.06 eV in donors' energies, so smaller values needn't have a random alloy's sign."], "dopant_density_in_1e14_per_cm2": 1.55, "segregation_energy_eV": {"from the interior of Ge": {"r2SCAN": -0.06, "HSE06": -0.06}, "from the interior of Si₀.₅Ge₀.₅": {"r2SCAN": -0.03, "HSE06": -0.02}}, "band_offset_shift_eV": {"r2SCAN": null, "HSE06": null}, "lowest_site_at_the_interface": {"relaxed_in": "r2SCAN", "place": "the interface", "sort": "as an interstitial", "height_over_the_boundary_A": -2.1, "neighbours": "10 Ge at 2.61 to 2.93 Å"}, "partition_energy_eV": {"inside Si₀.₅Ge₀.₅ less inside Ge": {"r2SCAN": -0.04, "HSE06": -0.03}}, "band_offsets_eV": {"r2SCAN": {"clean": {"valence": -0.09, "conduction": -0.13}}, "HSE06": {"clean": {"valence": -0.11, "conduction": -0.23}}}, "at_a_lower_density_in_r2SCAN": {"dopant_density_in_1e14_per_cm2": 0.78, "segregation_energy_eV": {"from the interior of Ge": -0.06, "from the interior of Si₀.₅Ge₀.₅": -0.05}, "band_offset_shift_eV": null, "neighbours_at_the_interface": "10 Ge at 2.61 to 2.91 Å"}, "sites": [{"relaxed_in": "r2SCAN", "place": "the interior of Ge", "sort": "as an interstitial", "height_over_the_boundary_A": -14.9, "neighbours": "10 Ge at 2.61 to 2.92 Å", "counts_as_the_interface": false, "energy_eV": {"r2SCAN": 0.06, "HSE06": 0.06}}, {"relaxed_in": "r2SCAN", "place": "the interior of Ge", "sort": "as an interstitial", "height_over_the_boundary_A": -13.5, "neighbours": "10 Ge at 2.61 to 2.92 Å", "counts_as_the_interface": false, "energy_eV": {"r2SCAN": 0.06}}, {"relaxed_in": "r2SCAN", "place": "the interface", "sort": "as an interstitial", "height_over_the_boundary_A": -2.1, "neighbours": "9 Ge at 2.59 to 2.89 Å and 1 Si at 2.92 Å", "counts_as_the_interface": true, "energy_eV": {"r2SCAN": 0.08}, "band_offset_shift_eV": {"r2SCAN": null}}, {"relaxed_in": "r2SCAN", "place": "the interface", "sort": "as an interstitial", "height_over_the_boundary_A": -2.1, "neighbours": "10 Ge at 2.61 to 2.93 Å", "counts_as_the_interface": true, "energy_eV": {"r2SCAN": 0.0, "HSE06": 0.0}, "band_offset_shift_eV": {"r2SCAN": null, "HSE06": null}}, {"relaxed_in": "r2SCAN", "place": "the interface", "sort": "as an interstitial", "height_over_the_boundary_A": -0.7, "neighbours": "9 Ge at 2.59 to 2.91 Å and 1 Si at 2.62 Å", "counts_as_the_interface": true, "energy_eV": {"r2SCAN": 0.04, "HSE06": 0.04}, "band_offset_shift_eV": {"r2SCAN": null, "HSE06": null}}, {"relaxed_in": "r2SCAN", "place": "the interface", "sort": "as an interstitial", "height_over_the_boundary_A": 0.7, "neighbours": "7 Ge at 2.58 to 2.88 Å and 3 Si at 2.60 to 2.89 Å", "counts_as_the_interface": true, "energy_eV": {"r2SCAN": 0.11}, "band_offset_shift_eV": {"r2SCAN": null}}, {"relaxed_in": "r2SCAN", "place": "the interior of Si₀.₅Ge₀.₅", "sort": "as an interstitial", "height_over_the_boundary_A": 14.3, "neighbours": "6 Ge at 2.57 to 2.88 Å and 4 Si at 2.59 to 2.89 Å", "counts_as_the_interface": false, "energy_eV": {"r2SCAN": 0.03, "HSE06": 0.02}}], "change_in_an_electrons_potential_energy": {"about": "In r²SCAN, with the dopant on that lowest site: the median over the other atoms in slices of 4 Å, against the deep atoms of Ge.", "height_over_the_boundary_A": [-26, -22, -18, -13, -10, -6, -2, 2, 6, 10, 14, 18, 23, 26], "eV": [0.17, 0.12, 0.07, 0.0, -0.08, -0.2, -0.27, -0.04, 0.16, 0.24, 0.27, 0.27, 0.25, 0.21]}, "why_null": ["For r²SCAN's shift, HSE06's shift, the lower density's shift and a shift in sites: the doped cell has a partly filled band or bent bands, so that the shift depends on where it's read."], "structures": {"about": "Cartesian positions in Å, both relaxed in r²SCAN. The doped one has the lowest site at the interface, and began with the dopant in a hole of the clean one. Atoms count from 1.", "cell": [[8.0271, 0.0, 0.0], [0.0, 8.0271, 0.0], [0.0, 0.0, 55.6562]], "boundary_z": 28.35, "clean": ["Ge 0.008 -0.032 0.708", "Ge 4.022 3.981 0.708", "Ge 4.005 0.029 0.694", "Ge -0.008 4.042 0.694", "Ge 2.010 0.008 2.128", "Ge 6.024 4.022 2.128", "Ge 6.017 -0.009 2.113", "Ge 2.004 4.005 2.113", "Ge 1.998 2.010 3.546", "Ge 6.011 6.024 3.546", "Ge 2.015 6.017 3.530", "Ge 6.029 2.003 3.531", "Ge 4.017 2.008 4.949", "Ge 0.003 6.022 4.949", "Ge 4.010 6.019 4.964", "Ge -0.004 2.006 4.964", "Ge 0.001 -0.003 6.376", "Ge 4.015 4.010 6.376", "Ge 4.012 0.004 6.374", "Ge -0.001 4.017 6.374", "Ge 2.007 0.002 7.794", "Ge 6.021 4.015 7.794", "Ge 6.020 -0.001 7.792", "Ge 2.006 4.013 7.792", "Ge 2.006 2.008 9.213", "Ge 6.019 6.021 9.213", "Ge 2.008 6.020 9.210", "Ge 6.022 2.007 9.210", "Ge 4.015 2.008 10.629", "Ge 0.001 6.021 10.629", "Ge 4.013 6.021 10.631", "Ge 0.000 2.008 10.631", "Ge 0.000 0.001 12.048", "Ge 4.014 4.014 12.048", "Ge 4.014 0.002 12.049", "Ge 0.001 4.015 12.049", "Ge 2.007 0.002 13.467", "Ge 6.021 4.015 13.467", "Ge 6.021 0.001 13.467", "Ge 2.008 4.015 13.467", "Ge 2.007 2.008 14.886", "Ge 6.021 6.022 14.885", "Ge 2.008 6.022 14.885", "Ge 6.021 2.008 14.885", "Ge 4.014 2.008 16.304", "Ge 0.001 6.021 16.304", "Ge 4.014 6.022 16.304", "Ge 0.001 2.009 16.304", "Ge 0.000 0.002 17.721", "Ge 4.014 4.016 17.721", "Ge 4.015 0.002 17.723", "Ge 0.001 4.015 17.724", "Ge 2.006 0.002 19.140", "Ge 6.019 4.015 19.140", "Ge 6.023 0.002 19.142", "Ge 2.009 4.016 19.142", "Ge 2.008 2.008 20.558", "Ge 6.022 6.021 20.558", "Ge 2.007 6.023 20.560", "Ge 6.021 2.010 20.560", "Ge 4.013 2.005 21.979", "Ge 0.000 6.018 21.978", "Ge 4.016 6.025 21.976", "Ge 0.002 2.012 21.976", "Ge -0.003 0.003 23.388", "Ge 4.011 4.016 23.388", "Ge 4.018 0.000 23.404", "Ge 0.004 4.013 23.403", "Ge 1.999 -0.002 24.807", "Ge 6.013 4.011 24.807", "Ge 6.030 0.005 24.822", "Ge 2.016 4.018 24.821", "Ge 2.011 2.000 26.224", "Ge 6.025 6.013 26.224", "Ge 2.005 6.030 26.239", "Ge 6.018 2.016 26.239", "Ge 4.007 1.978 27.658", "Ge -0.007 5.991 27.659", "Ge 4.023 6.053 27.644", "Ge 0.010 2.039 27.644", "Ge -0.031 0.010 29.034", "Ge 3.982 4.023 29.034", "Si 4.040 -0.006 29.048", "Si 0.026 4.007 29.048", "Ge 2.024 -0.031 30.397", "Ge 6.037 3.982 30.397", "Si 6.000 0.026 30.411", "Si 1.986 4.040 30.411", "Ge 2.036 2.024 31.762", "Ge 6.049 6.037 31.763", "Si 1.978 6.001 31.776", "Si 5.992 1.987 31.776", "Si 4.031 1.984 33.140", "Si 0.017 5.998 33.140", "Ge 3.994 6.042 33.127", "Ge -0.020 2.029 33.127", "Ge -0.025 -0.020 34.498", "Ge 3.989 3.993 34.498", "Si 4.034 0.017 34.499", "Si 0.020 4.031 34.499", "Ge 2.027 -0.025 35.862", "Ge 6.040 3.989 35.862", "Si 5.998 0.020 35.864", "Si 1.985 4.033 35.864", "Ge 2.028 2.027 37.227", "Ge 6.042 6.040 37.227", "Si 1.984 5.998 37.229", "Si 5.997 1.986 37.229", "Si 4.032 1.985 38.594", "Si 0.019 5.999 38.593", "Ge 3.991 6.041 38.592", "Ge -0.023 2.028 38.591", "Ge -0.024 -0.022 39.957", "Ge 3.990 3.991 39.958", "Si 4.032 0.019 39.957", "Si 0.019 4.033 39.957", "Ge 2.026 -0.023 41.322", "Ge 6.041 3.991 41.322", "Si 5.998 0.020 41.322", "Si 1.984 4.034 41.322", "Ge 2.027 2.028 42.687", "Ge 6.040 6.042 42.687", "Si 1.984 5.999 42.687", "Si 5.998 1.985 42.686", "Si 4.032 1.986 44.051", "Si 0.019 5.999 44.052", "Ge 3.990 6.041 44.051", "Ge -0.024 2.028 44.051", "Ge -0.023 -0.023 45.417", "Ge 3.990 3.991 45.417", "Si 4.032 0.020 45.415", "Si 0.018 4.034 45.415", "Ge 2.028 -0.022 46.781", "Ge 6.041 3.992 46.782", "Si 5.997 0.020 46.780", "Si 1.983 4.034 46.780", "Ge 2.026 2.029 48.146", "Ge 6.039 6.043 48.146", "Si 1.984 5.998 48.144", "Si 5.998 1.985 48.144", "Si 4.033 1.988 49.509", "Si 0.019 6.002 49.509", "Ge 3.988 6.038 49.511", "Ge -0.025 2.025 49.510", "Ge -0.021 -0.023 50.881", "Ge 3.993 3.990 50.882", "Si 4.030 0.021 50.868", "Si 0.016 4.034 50.868", "Ge 2.034 -0.018 52.246", "Ge 6.048 3.996 52.246", "Si 5.991 0.019 52.233", "Si 1.977 4.032 52.233", "Ge 2.022 2.038 53.612", "Ge 6.037 6.051 53.611", "Si 1.986 5.993 53.598", "Si 5.999 1.980 53.598", "Si 4.039 2.013 54.960", "Si 0.026 6.026 54.961", "Ge 3.981 6.011 54.974", "Ge -0.033 1.997 54.974"], "doped": ["Ge 0.010 -0.031 0.692", "Ge 4.023 3.982 0.693", "Ge 4.006 0.030 0.678", "Ge -0.007 4.043 0.678", "Ge 2.011 0.009 2.109", "Ge 6.025 4.022 2.109", "Ge 6.018 -0.008 2.093", "Ge 2.004 4.006 2.093", "Ge 1.998 2.011 3.522", "Ge 6.012 6.024 3.522", "Ge 2.016 6.017 3.506", "Ge 6.030 2.004 3.506", "Ge 4.017 2.009 4.920", "Ge 0.004 6.022 4.920", "Ge 4.010 6.020 4.936", "Ge -0.003 2.007 4.937", "Ge 0.002 -0.003 6.344", "Ge 4.015 4.011 6.344", "Ge 4.012 0.005 6.341", "Ge -0.001 4.018 6.342", "Ge 2.008 0.003 7.758", "Ge 6.021 4.017 7.759", "Ge 6.019 0.000 7.755", "Ge 2.007 4.014 7.756", "Ge 2.006 2.009 9.173", "Ge 6.019 6.023 9.173", "Ge 2.009 6.022 9.170", "Ge 6.021 2.008 9.170", "Ge 4.014 2.008 10.586", "Ge 0.001 6.023 10.583", "Ge 4.013 6.023 10.588", "Ge 0.000 2.008 10.586", "Ge 0.001 0.002 12.001", "Ge 4.014 4.015 12.001", "Ge 4.014 0.003 12.004", "Ge 0.000 4.016 11.997", "Ge 2.006 0.002 13.418", "Ge 6.023 4.016 13.413", "Ge 6.022 0.002 13.417", "Ge 2.005 4.016 13.413", "Ge 2.005 2.011 14.830", "Ge 6.023 6.020 14.830", "Ge 2.005 6.020 14.830", "Ge 6.023 2.011 14.830", "Ge 4.014 2.013 16.240", "Ge 0.000 6.019 16.249", "Ge 4.014 6.018 16.240", "Ge 0.000 2.011 16.249", "Ge -0.001 0.002 17.661", "Ge 4.013 4.015 17.662", "Ge 4.013 0.002 17.644", "Ge 0.000 4.015 17.672", "Ge 2.014 0.001 19.064", "Ge 6.015 4.014 19.084", "Ge 6.011 0.002 19.065", "Ge 2.011 4.015 19.086", "Ge 2.019 1.998 20.489", "Ge 6.006 6.030 20.488", "Ge 2.019 6.032 20.491", "Ge 6.005 2.000 20.491", "Ge 4.011 1.992 21.931", "Ge -0.002 6.063 21.882", "Ge 4.013 6.036 21.929", "Ge 0.000 1.967 21.882", "Ge -0.005 0.002 23.356", "Ge 4.008 4.015 23.322", "Ge 4.015 -0.001 23.379", "Ge -0.001 4.015 23.224", "Ge 1.992 -0.004 24.779", "Ge 6.120 4.011 24.714", "Ge 6.032 0.003 24.794", "Ge 1.899 4.016 24.724", "Ge 1.971 1.966 26.231", "Ge 6.060 6.048 26.231", "Ge 1.964 6.061 26.246", "Ge 6.057 1.978 26.247", "Ge 4.007 1.881 27.764", "Ge -0.008 5.997 27.705", "Ge 4.020 6.149 27.748", "Ge 0.008 2.029 27.693", "Ge -0.033 0.007 29.091", "Ge 3.985 4.022 29.138", "Si 4.039 -0.006 29.215", "Si 0.028 4.007 29.088", "Ge 1.995 -0.033 30.498", "Ge 6.058 3.981 30.466", "Si 6.028 0.026 30.507", "Si 1.970 4.040 30.476", "Ge 2.029 2.036 31.840", "Ge 6.060 6.032 31.842", "Si 1.971 5.988 31.853", "Si 6.000 1.991 31.852", "Si 4.034 1.986 33.202", "Si 0.023 5.990 33.221", "Ge 3.992 6.039 33.191", "Ge -0.022 2.034 33.209", "Ge -0.023 -0.023 34.565", "Ge 3.991 3.991 34.561", "Si 4.036 0.018 34.554", "Si 0.023 4.032 34.576", "Ge 2.033 -0.025 35.919", "Ge 6.041 3.988 35.925", "Si 5.997 0.021 35.919", "Si 1.988 4.034 35.926", "Ge 2.033 2.026 37.281", "Ge 6.043 6.043 37.281", "Si 1.987 5.999 37.281", "Si 5.997 1.982 37.282", "Si 4.036 1.984 38.643", "Si 0.022 5.999 38.639", "Ge 3.992 6.043 38.642", "Ge -0.021 2.027 38.638", "Ge -0.021 -0.023 40.000", "Ge 3.993 3.991 40.000", "Si 4.036 0.020 40.002", "Si 0.022 4.034 39.997", "Ge 2.030 -0.023 41.360", "Ge 6.044 3.991 41.359", "Si 6.001 0.020 41.360", "Si 1.986 4.034 41.358", "Ge 2.030 2.029 42.719", "Ge 6.044 6.042 42.719", "Si 1.987 5.998 42.719", "Si 6.001 1.986 42.719", "Si 4.036 1.986 44.078", "Si 0.022 5.999 44.079", "Ge 3.993 6.041 44.078", "Ge -0.021 2.028 44.079", "Ge -0.020 -0.022 45.439", "Ge 3.993 3.991 45.439", "Si 4.035 0.021 45.437", "Si 0.022 4.034 45.438", "Ge 2.031 -0.022 46.798", "Ge 6.044 3.992 46.799", "Si 6.000 0.020 46.797", "Si 1.986 4.034 46.797", "Ge 2.029 2.030 48.158", "Ge 6.043 6.044 48.158", "Si 1.987 5.999 48.157", "Si 6.001 1.985 48.157", "Si 4.036 1.989 49.516", "Si 0.022 6.002 49.516", "Ge 3.991 6.040 49.518", "Ge -0.022 2.026 49.518", "Ge -0.018 -0.023 50.884", "Ge 3.995 3.991 50.883", "Si 4.033 0.022 50.871", "Si 0.019 4.035 50.871", "Ge 2.037 -0.017 52.244", "Ge 6.050 3.996 52.244", "Si 5.993 0.019 52.231", "Si 1.979 4.033 52.231", "Ge 2.025 2.038 53.605", "Ge 6.038 6.052 53.605", "Si 1.988 5.994 53.591", "Si 6.001 1.980 53.591", "Si 4.041 2.014 54.949", "Si 0.027 6.027 54.949", "Ge 3.983 6.011 54.963", "Ge -0.030 1.998 54.963", "Na 4.011 4.009 26.249"]}, "run_times": ["r²SCAN relaxation in our DFT code, 29 runs (160 to 161 atoms): 175 to 1,423 s each on 16 vCPUs (AMD EPYC, Intel Xeon).", "search of the dopant's sites with the learned potential PET-MAD (160 atoms): 444 s on 16 vCPUs (Intel Xeon).", "r²SCAN single point in our DFT code, 12 runs (2 to 161 atoms): 6 to 193 s each on 16 vCPUs (AMD EPYC).", "r²SCAN relaxation in our DFT code, 10 runs (161 to 321 atoms): 155 to 569 s each on 32 vCPUs (AMD EPYC).", "r²SCAN single point in our DFT code, 10 runs (160 to 161 atoms): 197 to 241 s each on 32 vCPUs (AMD EPYC).", "HSE06 single point in our DFT code, 5 runs (160 to 161 atoms): 334 to 494 s each on 60 vCPUs (AMD EPYC, Intel Xeon).", "HSE06 single point in our DFT code, 5 runs (160 to 161 atoms): 144 to 165 s each on 32 vCPUs (AMD EPYC).", "r²SCAN single point in our DFT code, 4 runs (320 to 321 atoms): 260 to 485 s each on 60 vCPUs (Intel Xeon).", "r²SCAN band edges of a bulk crystal in our DFT code, 4 runs (2 to 8 atoms): 4 to 16 s each on 16 vCPUs (AMD EPYC).", "HSE06 band edges of a bulk crystal in our DFT code, 2 runs (2 to 8 atoms): 6 to 23 s each on 16 vCPUs (AMD EPYC)."]}